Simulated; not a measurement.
{"formula": "TlHgV2Br8", "space_group": "P1", "property": "refractive index and optical absorption", "method": {"name": "r²SCAN+U+rVV10 by independent particles, moved to HSE06's gap, without excitons, local fields, phonons or spin–orbit coupling", "program": "dft", "known_error": "We have no test on magnets, and in our tests on 54 other crystals with direct gaps over 1.2 eV, it missed the refractive index measured below the gap by 3% on average."}, "notes": ["In a magnet one shift for all transitions is crude, and those within an ion's own shell, which colour many such crystals, are missing. With Tl, spin–orbit coupling could lower the edge by anything from almost nothing to about 1.2 eV, and no value from this spectrum is corrected for that. If p, d or f levels of Tl and Hg form a band edge, spin–orbit coupling mixes them, which can brighten a weak or forbidden transition, though not one that parity forbids, and can shrink the spread between polarisations.", "Spin–orbit coupling, which is left out, may change the gap and this spectrum.", "HSE06 can hold up moments and open a false gap in a compound that is really a metal, as many with one d electron or a mixed valence are.", "The onsets share the error of HSE06's gap. In our tests on 44 magnetic insulators of 3d metals, HSE06 missed the measured gap, mostly an edge of absorption, by 0.7 eV on average, and was usually too wide.", "Coordinates of k are in the reciprocal axes of the conventional cell.", "The remaining notes are on the crystal's structure and ground state.", "In our tests on five chlorides and bromides, the gap in r²SCAN with a U was up to 1.5 eV too narrow.", "r²SCAN+U+rVV10 can choose the wrong magnetic order, or give one to a crystal that really has none.", "With a U, an order of the d orbitals can distort a crystal far more than it really does."], "caution": "The crystal's structure or ground state is in some doubt; see the notes after the results.", "values": {"refractive_index_at_long_wavelengths": 2.14, "electronic_permittivity": 4.56, "refractive_index_at_589_nm": 2.24, "refractive_index_at_589_nm_by_polarisation": {"at 12° from c": 2.12, "nearly perpendicular to the bc plane": 2.11, "at 5° from b": 2.5}, "birefringence_at_long_wavelengths": 0.101, "birefringence_at_589_nm": 0.398, "abbe_number": null, "onset_of_direct_absorption_at_1_per_μm_eV": 1.8, "onset_above_band_gap_eV": 1.05, "onset_of_direct_absorption_at_10_per_μm_eV": 2.0, "direct_absorption_at_589_nm_per_μm": 21, "efficiency_of_an_ideal_solar_cell_0.5_μm_thick_by_direct_absorption_percent": 7.3}, "structure": {"cell": {"a": 6.681, "b": 6.882, "c": 9.838, "alpha": 83.72, "beta": 73.25, "gamma": 65.37}, "sites": [["Tl", "1a", 0, 0, 0], ["Hg", "1a", 0.558, 0.4971, 0.5041], ["V", "1a", 0.428, 0.0822, 0.3365], ["V", "1a", 0.8702, 0.5954, 0.801], ["Br", "1a", 0.0359, 0.745, 0.5949], ["Br", "1a", 0.0797, 0.1074, 0.3048], ["Br", "1a", 0.1309, 0.443, 0.9425], ["Br", "1a", 0.4, 0.1216, 0.579], ["Br", "1a", 0.5134, 0.3654, 0.207], ["Br", "1a", 0.556, 0.8852, 0.9372], ["Br", "1a", 0.7488, 0.3327, 0.7581], ["Br", "1a", 0.7573, 0.7551, 0.2728]], "relaxed_in": "r²SCAN+U+rVV10 (U = 1 eV on V)", "starting_structure": "a calculated one from the Alexandria database"}, "ground_state": {"method": "r²SCAN+U+rVV10", "program": "dft", "energy_above_hull_meV_per_atom": 181, "magnetic_order": "ferromagnetic", "kind_of_order_is_decided_in_this_method": false}, "notes_on_the_results": {"notes": ["Every transition is moved up by 0.86 eV, which makes the least direct gap 1.80 eV, as in HSE06. The band gap in HSE06 is 0.76 eV, and without a phonon or the flip of a spin nothing is absorbed between the two.", "The transition across r²SCAN+U+rVV10's least direct gap, at a point near k = (0.4, 0.06, 0.64), is weak: its Kane energy 2|p|²/m is 0.14 eV, as a mean over polarisations. No transition at that point up to 3.0 eV higher has a mean Kane energy of 1 eV.", "Some polarisation reaches 1 per μm at 1.80 eV, and at 1.91 eV all of them do, a spread of 0.11 eV. The first polarisation lies at 47° from a and the last at 26° from b, 88° apart.", "Up to 9 eV, the mean ε₂, smoothed by 0.1 eV, has peaks of 3.3 at 2.1 eV, 1.8 at 3.2 eV, 4.3 at 5.8 eV and 5.2 at 6.7 eV.", "Light of 589 nm lies above the direct gap, so the index there is the real part of a complex one, which we haven't tested and which can change fast with the wavelength. The mean index doesn't rise from 656 nm to 486, where it is 2.65 and 1.88, so it has no Abbe number.", "Sunlight (AM1.5G) offers 57.3 mA/cm² above the band gap of 0.76 eV, of which a film 500 nm thick on a mirror, with no reflection at its front, absorbs 17.8 by direct transitions. With only the radiative loss of a perfect absorber with that gap, a film's efficiency would be 7.3%.", "The remaining notes are on the crystal's structure and ground state.", "The crystal's relaxation moved far from the starting structure.", "The crystal's relaxation began in space group R-3 with 12 atoms in the primitive cell, and didn't keep that symmetry.", "The crystal's strongest bonds, judged by their lengths, formed layers before its relaxation, and now form a three-dimensional network.", "The magnetic order is undecided, since the lowest states are too close to rank with confidence.", "The gap depends on the order: in r²SCAN+U+rVV10 and on the same k-points, another state, with opposed spins and no net moment, has a gap that is 0.12 eV wider."]}, "run_times": {"this_property": ["HSE06 single point with band energies, 2 runs (12 atoms, 18 k-points, bands at 7 k-points, spin-polarised): 73 s to 2.8 min each on 16 vCPUs (Intel Xeon).", "PBEsol+U single point, 2 runs (12 atoms, 8 k-points, spin-polarised): 10 to 11 s each on 4 vCPUs (Intel Xeon).", "PBEsol+U search for the lowest filling of the orbitals (12 atoms, 8 k-points, spin-polarised, light settings): 12 s on 4 vCPUs (Intel Xeon).", "r²SCAN+U+rVV10 single point with independent-particle optics (12 atoms, 120 k-points, 137 bands, k·p interpolation between the k-points, spin-polarised): 3.1 min on 16 vCPUs (Intel Xeon).", "r²SCAN+U+rVV10 single point with independent-particle optics (12 atoms, 120 k-points, 1 k-point for the optics, 30 empty bands, spin-polarised): 2.7 min on 16 vCPUs (Intel Xeon).", "Together these used 2.7 vCPU-hours."]}}